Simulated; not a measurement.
{"formula": "YScIn2", "space_group": "Pmmm", "property": "relaxed structure and formation energy", "method": {"name": "r²SCAN", "program": "dft", "known_error": "On alloys and other crystals with few anions or none in our tests, it missed measured formation enthalpies by 0.05 eV per atom and volumes by 1.5% on average. Its competing phases and elements may have used any of our builds. Put on one zero, their energies agreed within 0.13 meV per atom in nine of ten, but about one magnetic run in fifty ended in another state."}, "notes": ["A learned potential took the relaxation's first steps, and DFT finished it. No distortion of lower symmetry was looked for, except any that an order of spins or orbitals brings, so the crystal may be unstable against one.", "The hull is built from a list of measured and predicted phases of these elements, in the same method. Most of those were relaxed by a learned potential and then loosely by DFT, which in a few left the potential's cell as it was.", "In our tests the cohesive energies of 22 transition metals missed by 0.4 eV per atom on average, and a compound carries its elements' errors in proportion.", "The states at the Fermi level are averaged over about 0.1 eV.", "The formation energy is relative to hcp Y (ferromagnetic in r²SCAN, unlike the real metal; the moments lower that metal by about 40 meV per Y atom), hcp Sc (ferromagnetic in r²SCAN, unlike the real metal; the moments lower that metal by about 40 meV per Sc atom) and tetragonal In.", "r²SCAN can give a metal moments that are too large, or that the real one lacks, and can choose the wrong order."], "caution": "Some of these results are doubtful; see the notes after them.", "values": {"formation_energy_eV_per_atom": -0.573, "energy_above_hull_meV_per_atom": 15, "cohesive_energy_eV_per_atom": 3.81, "band_gap_eV": 0.0, "states_at_fermi_level_per_eV_per_atom": 0.55, "unenhanced_sommerfeld_coefficient_mJ_per_K2_per_mol_of_atoms": 1.3, "density_g_per_cm3": 6.2, "volume_Å3_per_atom": 24.33, "magnetic_order": "antiferromagnetic", "kind_of_order_is_decided_in_this_method": true, "net_moment_μB_per_formula_unit": 0.0, "dimensions_of_bonding": 3, "is_polar": false, "nearest_neighbours_Å": {"In–In": 3.13, "Sc–In": 3.14, "Y–In": 3.28}, "neighbours": {"Y": "8 In at 3.28 Å, 2 Y at 3.31 Å and 2 Sc at 3.39 Å [cuboctahedron]", "Sc": "8 In at 3.14 Å, 2 Sc at 3.31 Å and 2 Y at 3.39 Å [cuboctahedron]", "In": "4 In (1 at 3.13, 2 at 3.31 and 1 at 3.65 Å), 4 Sc at 3.14 Å and 4 Y at 3.28 Å [cuboctahedron]"}, "lowest_mixture_of_other_formulas": [{"formula": "ScIn", "space_group": "P4/mmm", "share_of_atoms": 0.5, "formation_energy_eV_per_atom": -0.556, "structure_is_from": "the Materials Project"}, {"formula": "YIn", "space_group": "Cmcm", "share_of_atoms": 0.5, "formation_energy_eV_per_atom": -0.621, "structure_is_by_analogy": true}], "energy_above_that_mixture_meV_per_atom": 15}, "structure": {"cell": {"a": 3.314, "b": 4.334, "c": 6.776}, "sites": [["Y", "1a", 0, 0, 0], ["Sc", "1c", 0, 0, 0.5], ["In", "2t", 0.5, 0.5, 0.2692]], "relaxed_in": "r²SCAN", "before_relaxation": {"source": "a calculated one from the Alexandria database", "space_group": "Pmmm", "cell": {"a": 3.357, "b": 4.251, "c": 6.872}, "sites": [["Y", "1a", 0, 0, 0], ["Sc", "1c", 0, 0, 0.5], ["In", "2t", 0.5, 0.5, 0.269]]}}, "notes_on_the_results": {"notes": ["The YIn in the mixture lies 17 meV per atom below a measured form, which is in space group Pm-3m (COD 1539397).", "Learned potentials relaxed some other structures of this formula and put them higher, and DFT didn't calculate them, so one may still be lower. The nearest is in space group Fm-3m, and is estimated to lie about 25 meV per atom higher.", "The relaxed crystal is itself among the listed phases, one from Alexandria."]}, "run_times": {"relaxation_and_ground_state": ["The learned potential PET-MAD, first guess at the structure, which DFT may not use (4 atoms): 18 s on 4 vCPUs (AMD EPYC).", "r²SCAN single point, 19 runs: from 7 s (4 atoms, 480 k-points, light settings) to 39 s (8 atoms, 216 k-points, spin-polarised, light settings) on 4 vCPUs (AMD EPYC), summing to 5.5 min.", "r²SCAN single point, 2 runs (spin-polarised): 22 s (16 atoms, 120 k-points, light settings) and 24 s (8 atoms, 1,152 k-points) on 16 vCPUs (AMD EPYC).", "r²SCAN relaxation, 4 runs (spin-polarised): from 12 s (4 atoms, 378 k-points, 7 steps) to 43 s (4 atoms, 2,304 k-points, 6 steps) on 16 vCPUs (AMD EPYC), summing to 2.2 min.", "r²SCAN single point with band energies (8 atoms, 1,152 k-points, bands at 222 k-points, spin-polarised): 26 s on 16 vCPUs (AMD EPYC).", "Together these used 78 vCPU-minutes."]}}